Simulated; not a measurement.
{"formula": "HfRhIn", "space_group": "Cmcm", "property": "Bader charges", "method": {"name": "r²SCAN, with Bader's analysis of the density", "program": "our DFT code", "known_error": "In our tests on over 100 crystals, our DFT code's and VASP's mean charges of an element differed by 0.01 e in the median, and by about 0.3 e at most, in perchlorates, where our DFT code's match a calculation with all the electrons."}, "notes": ["A Bader charge is not an oxidation state: in a salt it's usually smaller, and in an alloy it also counts how the atoms share the space.", "Our own script averages the atoms' charges, and gives any maximum of the density on a bond between two like atoms of a non-metal or metalloid to those atoms.", "Electrons between the atoms, as in an electride, count as an atom's unless the density has a maximum there.", "The values leave out spin–orbit coupling."], "structure": {"cell": {"a": 4.469, "b": 8.846, "c": 5.626}, "sites": [["Hf", "4c", 0, 0.3043, 0.25], ["Rh", "4c", 0, 0.6195, 0.25], ["In", "4a", 0, 0, 0]], "relaxed_in": "r²SCAN", "starting_structure": "a calculated one from the Alexandria database"}, "values": {"mean_charges_e": {"Hf": 1.62, "Rh": -1.57, "In": -0.05}, "mean_basin_volumes_Å3": {"Hf": 14.4, "Rh": 22.4, "In": 18.8}}, "ground_state": {"method": "r²SCAN", "program": "our DFT code", "energy_above_hull_meV_per_atom": 83, "magnetic_order": "none"}, "notes_on_the_results": {"notes": ["The remaining notes are on the crystal's structure and ground state.", "Another structure of this formula, one built by analogy with a form of HfRhGa, in space group P-62m, lies 33 meV per atom below the crystal."]}, "run_times": {"this_property": ["Our DFT code, r²SCAN single point with Bader charges (6 atoms, 864 k-points): 49 s on 4 vCPUs (Intel Xeon)."]}}